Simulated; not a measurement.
{"material": "amorphous SiO₂/largely crystalline HfO₂ with an oxide layer of 75% Rb and 25% U", "family": "dipole layers between amorphous silica and largely crystalline hafnia", "design": {"dopant": "Rb", "codopant": "U", "share": 25}, "added_cations_1e14_per_cm2": {"Rb": 5.44, "U": 1.81}, "method": "Learned potentials made this structure. NEP89 quenched the two films, and PET-MAD relaxed them, and then, with every mass set to 25 u, melted the middle of the stack at 5000 K, held it at 3200 K for 4.5 ps, cooled it to 1400 K in 9 ps and then to 100 K, and relaxed it. r²SCAN at 500 eV (PAW, Γ point, dipole correction) then relaxed it for up to 12 steps, towards 0.12 eV/Å. Atoms tagged 0 stayed where the potentials put them, and those tagged 2 moved as one body. The undoped stacks' and crystalline oxides' values were calculated beforehand in the DFT code, with the same PAW files. A threshold shift is the vacuum step of a blank, which is the same stack with a layer of HfO₂, less this stack's.", "check_against_measurements": "This method missed its check: for six elements, differences between mean shifts were 0.32 V off, where 0.25 was allowed and predicting no change gives 0.44. That supports a large change's direction, and not its size. The other quantities are unchecked. No measured shift was compared for Rb. No measured shift was compared for U.", "limits": "There is no silicon channel, gate metal or fixed charge, and the layer was put at the interface by hand. The potentials have no explicit long-range electrostatics. PET-MAD's energies favour large dipoles more than r²SCAN's do, so it probably exaggerates differences between layers. The slab's free faces can set its gap. The melt's height is fixed by an assumed volume for each oxide, which the added thickness mostly repeats.", "note": "This is one small glass. Its step scatters from glass to glass by 0.6 to 1.2 V, depending on the layer, so only the mean of many is a prediction. A state's shares are as the DFT code divides it among the atoms, and another division would give other shares.", "zero_of_the_shifts": "The blank only adds HfO₂ to HfO₂, which should shift nothing, yet its vacuum step lies 0.26 ± 0.05 V from that of the stack with no layer, for an unknown cause. So the zero of these shifts is unsure by about that much, and those from the blank were mostly more negative than the measured ones.", "threshold_shift_of_all_cells_V": {"mean": -1.321, "standard_error": 0.109, "cells": 113, "mean_from_the_stack_with_no_layer": -1.048}, "left_out_of_the_mean_because": "the gap was under 0.2 eV", "r2SCAN": {"vacuum_step_hafnia_less_silica_eV": 0.915, "slab_gap_eV": 0.029, "highest_filled_state_shares": {"O": 0.95, "Si": 0.0, "Hf": 0.04, "Rb": 0.01, "U": 0.0}, "lowest_empty_state_shares": {"O": 0.09, "Si": 0.0, "Hf": 0.0, "Rb": 0.0, "U": 0.91}, "threshold_shift_V": -1.922, "largest_force_left_eV_per_angstrom": 0.068, "dopants": {"Rb": {"effective_coordination_number": 4.64, "oxygen_bond_angstrom": 2.865, "share_of_its_oxygens_on_Si": 0.52, "share_of_its_oxygens_on_Hf": 0.56}, "U": {"effective_coordination_number": 4.36, "oxygen_bond_angstrom": 2.039, "share_of_its_oxygens_on_Si": 0.45, "share_of_its_oxygens_on_Hf": 0.36}}, "Si_O_Si_bridges": 43, "oxygens_on_one_Si": 10, "O_O_bonds": 0}, "structure_from_the_learned_potentials": {"cell_angstrom": [10.5, 10.5, 30.0], "elements": "O Si O Si O O O O O O Si O Si O O O O Si O Si O O O Si O O Si O O O O Si Si Si O O Si O Si O O O O O O O Si Si Si O Si O Si Si O Si O O O O Si O Si Si O O O O O O Si O O Hf O O Hf Hf Hf Hf O Hf O O Hf O Hf Hf Hf Hf O Hf O O O Hf O O Hf Hf O O O O O O O O O O O Hf Hf O O O O O Hf O Hf Hf O Hf Hf O O O Hf O O O O O O O Hf O O O O O O O Rb Rb O O Rb O Rb U O U O O O Rb O O Rb", "tags": "01110011101001001010010001100110000011100011000111010000011110111111101121121222211212222111122112211222212212121121222121121112222112111112121111111111111111111", "positions_angstrom": [[3.092, 1.121, 7.748], [0.806, 9.6, 12.082], [5.451, 6.209, 9.691], [5.769, 7.626, 10.426], [2.183, 6.984, 5.956], [3.866, 6.94, 7.997], [4.476, 0.345, 10.787], [10.121, 7.075, 10.7], [4.23, 2.933, 10.474], [9.058, 6.115, 8.666], [3.379, 9.693, 10.632], [5.565, 9.463, 7.589], [1.804, 0.98, 8.713], [1.362, 2.159, 9.838], [3.583, 2.873, 5.934], [0.832, 9.074, 6.595], [0.148, 0.595, 12.506], [8.568, 6.41, 7.155], [2.301, 10.123, 9.505], [7.041, 9.083, 8.151], [3.903, 4.361, 8.23], [8.135, 8.008, 13.928], [1.005, 6.893, 8.268], [4.42, 4.039, 6.716], [9.868, 6.897, 6.266], [8.9, 5.648, 12.523], [9.426, 0.313, 11.349], [9.535, 0.22, 5.587], [8.294, 2.97, 8.216], [4.681, 2.803, 18.844], [4.267, 8.336, 10.57], [8.001, 0.454, 6.12], [0.483, 0.132, 6.322], [3.167, 1.306, 6.142], [6.786, 10.088, 5.382], [8.024, 4.979, 6.532], [3.624, 4.105, 11.403], [7.495, 3.642, 13.109], [8.604, 4.156, 12.02], [7.524, 7.674, 7.397], [7.779, 2.079, 5.941], [0.487, 0.898, 7.768], [6.825, 8.684, 9.693], [0.586, 4.726, 9.818], [7.997, 10.326, 7.649], [5.934, 3.531, 6.923], [3.774, 6.914, 6.352], [7.908, 2.513, 9.704], [5.254, 1.732, 10.821], [2.43, 9.563, 11.981], [7.532, 3.424, 6.865], [4.73, 4.339, 12.585], [3.947, 5.738, 9.104], [5.308, 9.598, 5.992], [4.627, 8.132, 5.641], [0.841, 7.464, 6.744], [4.285, 0.281, 5.575], [10.407, 9.657, 10.668], [5.749, 1.922, 12.351], [8.232, 9.997, 12.037], [4.068, 9.803, 16.886], [4.343, 5.45, 5.888], [10.495, 6.207, 9.391], [5.89, 3.294, 13.252], [7.88, 3.871, 10.593], [2.116, 3.656, 11.871], [6.468, 1.766, 9.763], [3.217, 5.428, 10.516], [5.568, 3.022, 14.753], [1.712, 0.873, 5.51], [0.87, 3.435, 10.782], [8.995, 1.479, 10.333], [3.754, 3.099, 22.612], [5.139, 2.656, 16.771], [8.025, 7.799, 18.359], [8.955, 8.346, 24.566], [4.28, 6.749, 20.556], [10.252, 3.094, 24.194], [2.34, 8.347, 23.094], [5.004, 3.095, 24.196], [6.475, 10.095, 22.804], [2.964, 9.977, 20.236], [3.106, 6.446, 18.988], [9.004, 6.594, 22.609], [6.343, 8.736, 18.957], [8.954, 1.348, 24.566], [10.251, 6.594, 24.194], [10.253, 10.094, 24.195], [7.588, 1.345, 23.091], [10.041, 4.514, 17.988], [2.406, 8.034, 20.961], [8.925, 3.325, 20.566], [3.068, 9.349, 15.728], [9.004, 10.094, 22.609], [3.706, 8.348, 24.57], [3.413, 3.258, 20.315], [4.713, 0.741, 16.411], [3.705, 4.852, 24.57], [2.339, 4.848, 23.095], [1.234, 6.44, 20.053], [8.639, 1.251, 20.818], [0.896, 4.845, 24.617], [3.705, 1.348, 24.569], [8.955, 4.846, 24.567], [1.226, 6.597, 22.805], [9.105, 10.296, 18.586], [9.005, 3.095, 22.608], [6.148, 8.344, 24.614], [6.107, 6.613, 19.575], [6.477, 3.094, 22.806], [0.758, 6.199, 18.106], [5.003, 10.094, 24.195], [7.84, 1.339, 18.631], [5.205, 4.757, 17.332], [6.147, 1.345, 24.617], [4.747, 8.701, 20.275], [1.226, 3.095, 22.807], [1.226, 10.097, 22.806], [7.59, 4.845, 23.091], [6.359, 0.177, 19.072], [2.338, 1.346, 23.095], [8.437, 6.719, 19.997], [7.118, 2.229, 17.005], [7.588, 8.346, 23.091], [9.59, 9.846, 20.432], [4.846, 4.704, 20.621], [10.141, 5.04, 20.108], [3.754, 10.096, 22.611], [5.002, 6.594, 24.195], [6.475, 6.594, 22.804], [3.755, 6.598, 22.61], [7.702, 4.96, 20.996], [2.825, 1.415, 20.925], [0.897, 8.345, 24.618], [7.756, 8.466, 20.895], [7.146, 2.91, 19.751], [6.172, 4.545, 19.1], [2.313, 4.943, 21.04], [8.155, 5.137, 18.296], [0.897, 1.344, 24.618], [5.328, 8.757, 17.185], [6.147, 4.844, 24.616], [3.226, 3.278, 16.198], [6.559, 7.382, 11.804], [4.254, 7.749, 13.968], [2.494, 1.297, 14.504], [0.606, 4.33, 16.341], [3.258, 10.045, 18.309], [7.184, 0.356, 14.819], [0.235, 8.414, 12.998], [7.008, 6.483, 16.118], [2.651, 4.957, 17.172], [10.088, 3.408, 11.846], [8.729, 7.772, 12.198], [2.13, 3.808, 18.697], [0.983, 10.132, 20.054], [10.196, 7.77, 20.229], [0.893, 5.507, 13.916], [9.676, 2.715, 18.763], [2.916, 6.114, 15.737], [0.67, 9.004, 17.252]]}, "structure_after_r2SCAN": {"cell_angstrom": [10.5, 10.5, 30.0], "elements": "O Si O Si O O O O O O Si O Si O O O O Si O Si O O O Si O O Si O O O O Si Si Si O O Si O Si O O O O O O O Si Si Si O Si O Si Si O Si O O O O Si O Si Si O O O O O O Si O O Hf O O Hf Hf Hf Hf O Hf O O Hf O Hf Hf Hf Hf O Hf O O O Hf O O Hf Hf O O O O O O O O O O O Hf Hf O O O O O Hf O Hf Hf O Hf Hf O O O Hf O O O O O O O Hf O O O O O O O Rb Rb O O Rb O Rb U O U O O O Rb O O Rb", "tags": "01110011101001001010010001100110000011100011000111010000011110111111101121121222211212222111122112211222212212121121222121121112222112111112121111111111111111111", "positions_angstrom": [[3.092, 1.121, 7.748], [0.807, 9.623, 12.071], [5.463, 6.206, 9.663], [5.769, 7.618, 10.423], [2.183, 6.984, 5.956], [3.866, 6.94, 7.997], [4.482, 0.338, 10.727], [10.181, 7.083, 10.691], [4.218, 2.924, 10.462], [9.058, 6.115, 8.666], [3.379, 9.69, 10.61], [5.565, 9.463, 7.589], [1.804, 0.98, 8.713], [1.367, 2.156, 9.828], [3.583, 2.873, 5.934], [0.832, 9.074, 6.595], [0.15, 0.617, 12.486], [8.568, 6.41, 7.155], [2.299, 10.106, 9.472], [7.041, 9.083, 8.151], [3.903, 4.361, 8.23], [8.171, 7.944, 13.919], [1.005, 6.893, 8.268], [4.42, 4.039, 6.716], [9.868, 6.897, 6.266], [8.912, 5.658, 12.481], [9.423, 0.322, 11.352], [9.535, 0.22, 5.587], [8.294, 2.97, 8.216], [4.832, 2.748, 18.829], [4.266, 8.328, 10.541], [8.001, 0.454, 6.12], [0.483, 0.132, 6.322], [3.167, 1.306, 6.142], [6.786, 10.088, 5.382], [8.024, 4.979, 6.532], [3.633, 4.089, 11.413], [7.514, 3.628, 13.075], [8.609, 4.161, 12.0], [7.524, 7.674, 7.397], [7.779, 2.079, 5.941], [0.487, 0.898, 7.768], [6.828, 8.677, 9.686], [0.597, 4.715, 9.784], [7.997, 10.326, 7.649], [5.934, 3.531, 6.923], [3.774, 6.914, 6.352], [7.898, 2.52, 9.706], [5.253, 1.728, 10.794], [2.428, 9.574, 11.95], [7.532, 3.424, 6.865], [4.748, 4.294, 12.586], [3.947, 5.738, 9.104], [5.308, 9.598, 5.992], [4.627, 8.132, 5.641], [0.841, 7.464, 6.744], [4.285, 0.281, 5.575], [10.402, 9.673, 10.655], [5.781, 1.9, 12.305], [8.235, 9.99, 12.033], [4.207, 9.725, 16.891], [4.343, 5.45, 5.888], [10.5, 6.202, 9.393], [5.918, 3.244, 13.248], [7.88, 3.891, 10.568], [2.116, 3.659, 11.854], [6.455, 1.782, 9.714], [3.241, 5.424, 10.523], [5.655, 2.945, 14.744], [1.712, 0.873, 5.51], [0.875, 3.437, 10.773], [8.977, 1.479, 10.332], [3.915, 3.044, 22.582], [5.318, 2.564, 16.789], [8.191, 7.737, 18.328], [9.116, 8.291, 24.537], [4.45, 6.678, 20.544], [10.413, 3.04, 24.165], [2.501, 8.292, 23.064], [5.165, 3.04, 24.167], [6.636, 10.04, 22.775], [3.122, 9.923, 20.237], [3.294, 6.367, 18.957], [9.165, 6.539, 22.579], [6.515, 8.722, 18.985], [9.116, 1.293, 24.537], [10.412, 6.539, 24.165], [10.414, 10.039, 24.166], [7.75, 1.29, 23.061], [10.241, 4.459, 17.972], [2.575, 7.963, 20.923], [9.107, 3.259, 20.535], [3.204, 9.235, 15.747], [9.165, 10.039, 22.58], [3.867, 8.293, 24.54], [3.57, 3.213, 20.303], [4.792, 0.679, 16.401], [3.866, 4.797, 24.541], [2.5, 4.793, 23.065], [1.406, 6.382, 20.035], [8.856, 1.191, 20.752], [1.057, 4.79, 24.587], [3.866, 1.293, 24.54], [9.116, 4.792, 24.538], [1.388, 6.542, 22.776], [9.247, 10.163, 18.562], [9.166, 3.04, 22.579], [6.309, 8.289, 24.585], [6.292, 6.558, 19.547], [6.638, 3.04, 22.776], [0.941, 6.157, 18.071], [5.164, 10.039, 24.166], [8.043, 1.269, 18.581], [5.445, 4.66, 17.303], [6.308, 1.29, 24.588], [4.914, 8.64, 20.257], [1.387, 3.04, 22.778], [1.387, 10.042, 22.777], [7.751, 4.79, 23.062], [6.528, 0.159, 19.057], [2.5, 1.292, 23.065], [8.605, 6.646, 20.003], [7.288, 2.059, 16.916], [7.75, 8.291, 23.062], [9.763, 9.777, 20.436], [5.018, 4.645, 20.607], [10.333, 4.961, 20.088], [3.915, 10.042, 22.581], [5.164, 6.54, 24.165], [6.636, 6.54, 22.774], [3.916, 6.543, 22.581], [7.871, 4.887, 20.952], [2.963, 1.369, 20.885], [1.058, 8.291, 24.589], [7.916, 8.421, 20.848], [7.349, 2.851, 19.672], [6.353, 4.493, 19.106], [2.498, 4.904, 21.011], [8.356, 5.098, 18.277], [1.058, 1.29, 24.589], [5.505, 8.73, 17.18], [6.308, 4.789, 24.587], [3.408, 3.213, 16.239], [6.55, 7.371, 11.798], [4.323, 7.683, 13.981], [2.184, 1.268, 14.966], [0.77, 4.268, 16.298], [3.397, 9.966, 18.305], [7.155, 0.167, 14.846], [0.222, 8.446, 12.991], [7.107, 6.467, 16.148], [2.828, 4.9, 17.157], [10.086, 3.405, 11.812], [8.735, 7.775, 12.181], [2.246, 3.777, 18.683], [1.145, 10.048, 20.03], [10.354, 7.697, 20.202], [0.924, 5.553, 13.962], [9.831, 2.65, 18.706], [3.046, 5.999, 15.661], [0.834, 8.844, 17.285]]}, "run_times": ["melt and quench of 2 cells with the learned potential PET-MAD, 64 runs (161 atoms): 2,244 to 7,553 s each on 4 vCPUs (AMD EPYC, Intel Xeon).", "r²SCAN relaxation, 122 runs (161 atoms): 326 to 2,683 s each on 16 vCPUs (AMD EPYC, Intel Xeon).", "HSE06 single point, 2 runs (161 atoms): 611 to 837 s each on 16 vCPUs (AMD EPYC)."]}